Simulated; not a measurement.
{"material": "amorphous Sn₀.₆Nb₀.₄O₁.₃₄N₀.₅₇ on Si", "family": "amorphous insulators on silicon, germanium and other cubic channels", "design": {"channel": "Si", "host": "Sn", "guest": "Nb", "share": 0.4, "nitrogen": 0.3}, "what": "one periodic stack of amorphous Sn₀.₆Nb₀.₄O₁.₃₄N₀.₅₇ and Si(001), with two interfaces", "formula": "Nb17Sn25N29O65Si88", "method": "A stack is periodic, with two abrupt interfaces on Si(001), and has no native oxide, interlayer, hydrogen or fixed charge. The insulator has just enough extra anions to take the electrons of the faces' cut bonds. The insulator was melted and quenched between the faces by the learned potential PET-MAD, with every mass set to 25 u, under restraints that keep the channel whole, its back bonds free of anions, the anions apart and the film unpolarised. Then r²SCAN relaxed it for up to about eight steps at one k-point, with the channel's inner planes held, and lined up the two sides by the potentials at their atoms. The insulator's edges are medians over 5 cells of the glass alone, which PET-MAD quenched and r²SCAN relaxed. They are from PBE0 with 1/ε∞ of exact exchange, in one snapshot of PET-MAD's zero-point and 300 K vibrations. The channel's edges are HSE06's at r²SCAN's lattice, with the valence edge raised as spin–orbit coupling raises r²SCAN's. The code is our DFT code, but for the channel's lattice and spin–orbit shift and the glass's ε∞, which are VASP's.", "check_against_measurements": {"summary": "This method failed its check, against internal photoemission from one group on 12 channels and photoemission from seven groups on silicon. Between channels, a change in the insulator's conduction edge over the channel's valence edge was 0.68 eV off (root mean square), where 0.5 was allowed and predicting no change gives 0.70. A change of insulator was 0.69 eV off for electrons, against 0.64, and 0.87 for holes, against 0.92. Without silica, both were about twice as far off as predicting no change. Against internal photoemission, the conduction edges of insulators other than silica lay 0.5 eV too low on silicon, on average, and 0.5 eV too high on germanium. Barriers for holes were 0.7 eV too high on average, and Al₂O₃'s and HfO₂'s on silicon 0.9 to 2.3 eV too high. Nine of the alloy channels weren't compared, SiGe among them. The channel's gap, which the barrier for electrons subtracts, is unchecked, as are the density, the permittivity and the bonds.", "properties": {}}, "caveats": ["The potential feels no long-range field, and it sets where the ions near the interface end up, and so the interface's dipole. Melting eight pairs again in r²SCAN moved their mean barriers by up to 0.7 eV, and the standard errors leave that out.", "A stack has a gap if r²SCAN gives it over 0.3 eV at its one k-point. The others are averaged in, and the mean is unsound if they are the majority.", "By our own rule, a cell is partly crystallised if its cations' strongest Bragg peak is over half a perfect crystal's. Glassy ones have 0.15 to 0.4 of it, and some lie between.", "The hybrid's gaps of these glasses can miss those of real films by about 2 eV either way. Silica's is 9.9 eV against a measured 8.9 (Afanas'ev and Stesmans, 2000)."], "this_stack": {"electron_barrier_ev": null, "hole_barrier_ev": null, "r2scan_gap_at_one_k_point_ev": 0.153}, "mean_of_all_stacks": {"electron_barrier_ev": null, "hole_barrier_ev": null, "percent_with_a_gap": 30.0}, "partly_crystallised": false, "strongest_bragg_peak_of_the_cations": 0.236, "mean_atom_of_the_channel_faces": {"bonds_to_insulator_anions": 2.062, "bonds_to_insulator_cations": 0.0, "bonds_along_the_face": 0.0, "share_with_under_four_bonds": 0.062}, "largest_force_left_ev_angstrom": 0.381, "quench_ps": 13.8, "structure_from_learned_potential": {"lattice_angstrom": [[10.88, 0.0, 0.0], [0.0, 10.88, 0.0], [0.0, 0.0, 32.663]], "sites_fractional": [["Si", 0.0016, 0.9989, 0.4123], ["Si", 0.2776, 0.3202, 0.4234], ["Si", 0.0042, 0.5232, 0.4196], ["Si", 0.3076, 0.7975, 0.421], ["Si", 0.4997, 0.0072, 0.4088], ["Si", 0.7194, 0.2002, 0.4256], ["Si", 0.5009, 0.5033, 0.408], ["Si", 0.7052, 0.708, 0.4218], ["Si", 0.1318, 0.399, 0.3753], ["Si", 0.3661, 0.1468, 0.3776], ["Si", 0.1381, 0.8705, 0.378], ["Si", 0.3772, 0.6404, 0.3723], ["Si", 0.6324, 0.3606, 0.3775], ["Si", 0.8698, 0.1282, 0.3764], ["Si", 0.629, 0.8692, 0.3748], ["Si", 0.8621, 0.6229, 0.3769], ["Si", 0.005, 0.2574, 0.336], ["Si", 0.2505, 0.0077, 0.3351], ["Si", 0.9975, 0.7495, 0.3362], ["Si", 0.2554, 0.51, 0.3316], ["Si", 0.5003, 0.251, 0.3334], ["Si", 0.7534, 0.9976, 0.3334], ["Si", 0.5052, 0.755, 0.3311], ["Si", 0.7488, 0.4935, 0.3341], ["Si", 0.125, 0.125, 0.2914], ["Si", 0.375, 0.375, 0.2914], ["Si", 0.125, 0.625, 0.2914], ["Si", 0.375, 0.875, 0.2914], ["Si", 0.625, 0.125, 0.2914], ["Si", 0.875, 0.375, 0.2914], ["Si", 0.625, 0.625, 0.2914], ["Si", 0.875, 0.875, 0.2914], ["Si", 0.0, 0.0, 0.2498], ["Si", 0.25, 0.25, 0.2498], ["Si", 0.0, 0.5, 0.2498], ["Si", 0.25, 0.75, 0.2498], ["Si", 0.5, 0.0, 0.2498], ["Si", 0.75, 0.25, 0.2498], ["Si", 0.5, 0.5, 0.2498], ["Si", 0.75, 0.75, 0.2498], ["Si", 0.125, 0.375, 0.2082], ["Si", 0.375, 0.125, 0.2082], ["Si", 0.125, 0.875, 0.2082], ["Si", 0.375, 0.625, 0.2082], ["Si", 0.625, 0.375, 0.2082], ["Si", 0.875, 0.125, 0.2082], ["Si", 0.625, 0.875, 0.2082], ["Si", 0.875, 0.625, 0.2082], ["Si", 0.0, 0.25, 0.1665], ["Si", 0.25, 0.0, 0.1665], ["Si", 0.0, 0.75, 0.1665], ["Si", 0.25, 0.5, 0.1665], ["Si", 0.5, 0.25, 0.1665], ["Si", 0.75, 0.0, 0.1665], ["Si", 0.5, 0.75, 0.1665], ["Si", 0.75, 0.5, 0.1665], ["Si", 0.125, 0.125, 0.1249], ["Si", 0.375, 0.375, 0.1249], ["Si", 0.125, 0.625, 0.1249], ["Si", 0.375, 0.875, 0.1249], ["Si", 0.625, 0.125, 0.1249], ["Si", 0.875, 0.375, 0.1249], ["Si", 0.625, 0.625, 0.1249], ["Si", 0.875, 0.875, 0.1249], ["Si", 0.9954, 0.0036, 0.0811], ["Si", 0.2466, 0.2532, 0.0829], ["Si", 0.9977, 0.5036, 0.0829], ["Si", 0.2521, 0.747, 0.0828], ["Si", 0.4989, 0.9989, 0.0849], ["Si", 0.7482, 0.2538, 0.0812], ["Si", 0.5059, 0.4934, 0.082], ["Si", 0.7512, 0.7504, 0.0819], ["Si", 0.1174, 0.3747, 0.0405], ["Si", 0.3798, 0.1292, 0.0434], ["Si", 0.1033, 0.8532, 0.0441], ["Si", 0.3828, 0.6192, 0.0424], ["Si", 0.6342, 0.3843, 0.0352], ["Si", 0.8676, 0.1264, 0.0383], ["Si", 0.6193, 0.8744, 0.0432], ["Si", 0.8882, 0.6388, 0.0389], ["Si", 0.9656, 0.2774, 0.996], ["Si", 0.3069, 0.9546, 0.9721], ["Si", 0.0351, 0.734, 0.9887], ["Si", 0.2348, 0.5204, 0.0027], ["Si", 0.5308, 0.2201, 0.9992], ["Si", 0.7267, 0.0054, 0.999], ["Si", 0.4837, 0.7624, 0.9993], ["Si", 0.7799, 0.5083, 0.9916], ["N", 0.4783, 0.6972, 0.7359], ["Nb", 0.821, 0.5123, 0.5828], ["N", 0.7889, 0.2238, 0.4708], ["Sn", 0.6345, 0.2977, 0.6393], ["O", 0.6634, 0.1458, 0.8182], ["O", 0.606, 0.0989, 0.43], ["N", 0.9076, 0.0843, 0.6206], ["Nb", 0.0308, 0.3196, 0.6503], ["Sn", 0.2517, 0.2632, 0.9676], ["Nb", 0.0484, 0.0355, 0.641], ["N", 0.4837, 0.2041, 0.8777], ["O", 0.8719, 0.3895, 0.9836], ["O", 0.3988, 0.1258, 0.6774], ["Sn", 0.2978, 0.8959, 0.5831], ["O", 0.5554, 0.3599, 0.5163], ["Sn", 0.2717, 0.8495, 0.7949], ["Nb", 0.5394, 0.0899, 0.7082], ["Sn", 0.0575, 0.1312, 0.899], ["O", 0.1807, 0.9435, 0.9474], ["N", 0.8839, 0.4467, 0.531], ["O", 0.3074, 0.4177, 0.8231], ["Sn", 0.8427, 0.7941, 0.6512], ["N", 0.5507, 0.6783, 0.8661], ["O", 0.666, 0.1496, 0.6775], ["Nb", 0.7572, 0.2481, 0.864], ["Nb", 0.5807, 0.7388, 0.5994], ["Sn", 0.6418, 0.5354, 0.8993], ["O", 0.8218, 0.942, 0.827], ["O", 0.0256, 0.2206, 0.9551], ["O", 0.9033, 0.9553, 0.7443], ["Sn", 0.7867, 0.0516, 0.7804], ["N", 0.9861, 0.4225, 0.6998], ["O", 0.6117, 0.1588, 0.5989], ["N", 0.4606, 0.3661, 0.6298], ["Nb", 0.5518, 0.0971, 0.9185], ["O", 0.2135, 0.4874, 0.8874], ["O", 0.2915, 0.0488, 0.011], ["O", 0.9656, 0.4082, 0.4476], ["O", 0.4248, 0.9473, 0.7925], ["O", 0.6405, 0.7547, 0.7968], ["O", 0.201, 0.295, 0.4634], ["Sn", 0.7471, 0.0431, 0.5882], ["Sn", 0.4359, 0.7166, 0.5168], ["Nb", 0.1778, 0.5589, 0.8389], ["O", 0.648, 0.9828, 0.7491], ["O", 0.3526, 0.1907, 0.8043], ["Sn", 0.0537, 0.3744, 0.501], ["Nb", 0.1309, 0.6767, 0.5014], ["N", 0.8593, 0.6111, 0.6354], ["Sn", 0.6328, 0.8002, 0.7342], ["N", 0.7131, 0.8684, 0.6146], ["O", 0.2935, 0.4459, 0.9654], ["N", 0.5373, 0.7547, 0.9505], ["N", 0.0296, 0.4908, 0.813], ["O", 0.4132, 0.9844, 0.9389], ["Nb", 0.1499, 0.5388, 0.7017], ["N", 0.5244, 0.4479, 0.7822], ["O", 0.2728, 0.6368, 0.6819], ["N", 0.625, 0.109, 0.979], ["O", 0.8109, 0.1945, 0.5529], ["O", 0.5166, 0.9088, 0.6943], ["Sn", 0.8268, 0.538, 0.6941], ["Sn", 0.6981, 0.8274, 0.8515], ["Nb", 0.8643, 0.5302, 0.8122], ["O", 0.8822, 0.7024, 0.7928], ["O", 0.1726, 0.434, 0.6518], ["O", 0.3966, 0.4148, 0.4307], ["O", 0.0916, 0.6992, 0.8634], ["O", 0.3059, 0.8642, 0.6429], ["N", 0.3085, 0.3317, 0.7167], ["N", 0.7412, 0.5957, 0.9505], ["N", 0.4795, 0.8425, 0.5699], ["O", 0.2738, 0.8565, 0.7311], ["N", 0.9973, 0.7742, 0.9405], ["O", 0.4766, 0.592, 0.5662], ["Nb", 0.1514, 0.8214, 0.8992], ["O", 0.7173, 0.1123, 0.9006], ["O", 0.9808, 0.7273, 0.526], ["Sn", 0.3194, 0.2774, 0.6543], ["O", 0.4758, 0.4674, 0.9042], ["O", 0.2515, 0.7647, 0.5408], ["N", 0.5312, 0.225, 0.747], ["O", 0.4518, 0.2387, 0.9562], ["O", 0.5995, 0.6003, 0.4308], ["Nb", 0.9626, 0.7962, 0.7545], ["O", 0.2222, 0.9103, 0.8564], ["Sn", 0.8123, 0.7678, 0.9287], ["O", 0.7961, 0.5813, 0.8622], ["Sn", 0.4743, 0.4088, 0.5687], ["N", 0.803, 0.9655, 0.5322], ["O", 0.1314, 0.9865, 0.5902], ["O", 0.7175, 0.3657, 0.9013], ["Sn", 0.6749, 0.349, 0.7569], ["N", 0.0624, 0.1982, 0.526], ["O", 0.8201, 0.2163, 0.7533], ["Nb", 0.2074, 0.1783, 0.5623], ["O", 0.5124, 0.7056, 0.6481], ["N", 0.3065, 0.6705, 0.8113], ["O", 0.9193, 0.3751, 0.614], ["O", 0.3066, 0.3163, 0.5568], ["O", 0.9236, 0.2315, 0.8648], ["N", 0.7989, 0.7351, 0.7103], ["Sn", 0.4852, 0.0795, 0.8283], ["N", 0.1674, 0.207, 0.6229], ["Sn", 0.8126, 0.7872, 0.5217], ["Sn", 0.9025, 0.1044, 0.5065], ["O", 0.0912, 0.8481, 0.7861], ["O", 0.1374, 0.6253, 0.9878], ["O", 0.7287, 0.666, 0.559], ["O", 0.7586, 0.7559, 0.4644], ["O", 0.2631, 0.7288, 0.4618], ["N", 0.6793, 0.4195, 0.5903], ["O", 0.0303, 0.1765, 0.6876], ["O", 0.9882, 0.997, 0.4603], ["O", 0.0482, 0.666, 0.7235], ["O", 0.3474, 0.8304, 0.9961], ["Sn", 0.3565, 0.3557, 0.8802], ["N", 0.156, 0.5214, 0.5162], ["O", 0.0512, 0.6397, 0.4456], ["O", 0.7945, 0.4986, 0.7551], ["O", 0.2279, 0.2402, 0.9052], ["N", 0.5491, 0.944, 0.875], ["O", 0.0027, 0.8773, 0.663], ["Sn", 0.0093, 0.2681, 0.7474], ["O", 0.3219, 0.0566, 0.5516], ["O", 0.7861, 0.9143, 0.9659], ["N", 0.248, 0.4205, 0.7354], ["O", 0.2931, 0.7407, 0.9138], ["O", 0.6995, 0.3984, 0.6898], ["Nb", 0.4634, 0.7928, 0.9021], ["Sn", 0.4877, 0.6307, 0.7961], ["Nb", 0.3746, 0.7877, 0.6918], ["O", 0.7616, 0.3709, 0.8172], ["Sn", 0.7326, 0.329, 0.5215], ["Nb", 0.3859, 0.333, 0.7736], ["N", 0.4076, 0.9073, 0.4318]]}, "structure_after_r2scan": {"lattice_angstrom": [[10.88, 0.0, 0.0], [0.0, 10.88, 0.0], [0.0, 0.0, 32.663]], "sites_fractional": [["Si", 0.0011, 0.9956, 0.4123], ["Si", 0.2772, 0.3167, 0.4234], ["Si", 0.0026, 0.5197, 0.4192], ["Si", 0.3066, 0.7899, 0.4209], ["Si", 0.4985, 0.0048, 0.4105], ["Si", 0.7194, 0.1955, 0.4256], ["Si", 0.4997, 0.4993, 0.4088], ["Si", 0.7048, 0.7038, 0.4223], ["Si", 0.1311, 0.3962, 0.3749], ["Si", 0.3651, 0.1462, 0.3771], ["Si", 0.1384, 0.8683, 0.3783], ["Si", 0.3779, 0.6366, 0.3724], ["Si", 0.6323, 0.3576, 0.3786], ["Si", 0.8692, 0.1256, 0.3764], ["Si", 0.6301, 0.8645, 0.3754], ["Si", 0.8612, 0.6214, 0.3765], ["Si", 0.0043, 0.256, 0.336], ["Si", 0.2501, 0.0065, 0.3355], ["Si", 0.9973, 0.7489, 0.3362], ["Si", 0.2547, 0.5083, 0.3318], ["Si", 0.5002, 0.2507, 0.3338], ["Si", 0.7515, 0.9954, 0.3338], ["Si", 0.5042, 0.7532, 0.3316], ["Si", 0.7465, 0.4918, 0.3344], ["Si", 0.125, 0.125, 0.2914], ["Si", 0.375, 0.375, 0.2914], ["Si", 0.125, 0.625, 0.2914], ["Si", 0.375, 0.875, 0.2914], ["Si", 0.625, 0.125, 0.2914], ["Si", 0.875, 0.375, 0.2914], ["Si", 0.625, 0.625, 0.2914], ["Si", 0.875, 0.875, 0.2914], ["Si", 0.0, 0.0, 0.2498], ["Si", 0.25, 0.25, 0.2498], ["Si", 0.0, 0.5, 0.2498], ["Si", 0.25, 0.75, 0.2498], ["Si", 0.5, 0.0, 0.2498], ["Si", 0.75, 0.25, 0.2498], ["Si", 0.5, 0.5, 0.2498], ["Si", 0.75, 0.75, 0.2498], ["Si", 0.125, 0.375, 0.2082], ["Si", 0.375, 0.125, 0.2082], ["Si", 0.125, 0.875, 0.2082], ["Si", 0.375, 0.625, 0.2082], ["Si", 0.625, 0.375, 0.2082], ["Si", 0.875, 0.125, 0.2082], ["Si", 0.625, 0.875, 0.2082], ["Si", 0.875, 0.625, 0.2082], ["Si", 0.0, 0.25, 0.1665], ["Si", 0.25, 0.0, 0.1665], ["Si", 0.0, 0.75, 0.1665], ["Si", 0.25, 0.5, 0.1665], ["Si", 0.5, 0.25, 0.1665], ["Si", 0.75, 0.0, 0.1665], ["Si", 0.5, 0.75, 0.1665], ["Si", 0.75, 0.5, 0.1665], ["Si", 0.125, 0.125, 0.1249], ["Si", 0.375, 0.375, 0.1249], ["Si", 0.125, 0.625, 0.1249], ["Si", 0.375, 0.875, 0.1249], ["Si", 0.625, 0.125, 0.1249], ["Si", 0.875, 0.375, 0.1249], ["Si", 0.625, 0.625, 0.1249], ["Si", 0.875, 0.875, 0.1249], ["Si", 0.9979, 0.0029, 0.0813], ["Si", 0.2461, 0.2519, 0.0829], ["Si", 0.9967, 0.5043, 0.0833], ["Si", 0.2558, 0.7447, 0.0831], ["Si", 0.498, 0.9994, 0.0849], ["Si", 0.7491, 0.2516, 0.0815], ["Si", 0.5067, 0.4914, 0.0829], ["Si", 0.7499, 0.7509, 0.082], ["Si", 0.1132, 0.3727, 0.0418], ["Si", 0.3728, 0.1227, 0.0429], ["Si", 0.1196, 0.8637, 0.0429], ["Si", 0.3803, 0.6109, 0.0429], ["Si", 0.6311, 0.3799, 0.036], ["Si", 0.8678, 0.1227, 0.0385], ["Si", 0.6141, 0.8706, 0.0429], ["Si", 0.8856, 0.6381, 0.0391], ["Si", 0.9637, 0.2755, 0.9978], ["Si", 0.3067, 0.9428, 0.9736], ["Si", 0.0396, 0.7321, 0.9907], ["Si", 0.232, 0.5119, 0.0032], ["Si", 0.5268, 0.2164, 0.9999], ["Si", 0.7258, 0.001, 0.0006], ["Si", 0.4819, 0.751, 0.0001], ["Si", 0.7782, 0.5042, 0.993], ["N", 0.4816, 0.6845, 0.7376], ["Nb", 0.8197, 0.4999, 0.5838], ["N", 0.7887, 0.2151, 0.4715], ["Sn", 0.6369, 0.2898, 0.6402], ["O", 0.6583, 0.1424, 0.8194], ["O", 0.6034, 0.0965, 0.4311], ["N", 0.9131, 0.0767, 0.6249], ["Nb", 0.0188, 0.2836, 0.6494], ["Sn", 0.2512, 0.2507, 0.9691], ["Nb", 0.0499, 0.0091, 0.6449], ["N", 0.4753, 0.1911, 0.8791], ["O", 0.8697, 0.3864, 0.9847], ["O", 0.3949, 0.1065, 0.6783], ["Sn", 0.2885, 0.8743, 0.5861], ["O", 0.554, 0.35, 0.5171], ["Sn", 0.2589, 0.8351, 0.7958], ["Nb", 0.5422, 0.0809, 0.7076], ["Sn", 0.0521, 0.1307, 0.9003], ["O", 0.1842, 0.9363, 0.9467], ["N", 0.8828, 0.4338, 0.5329], ["O", 0.3057, 0.396, 0.8229], ["Sn", 0.838, 0.7753, 0.6497], ["N", 0.551, 0.674, 0.8654], ["O", 0.6704, 0.1376, 0.6777], ["Nb", 0.7588, 0.2452, 0.8636], ["Nb", 0.5768, 0.7304, 0.599], ["Sn", 0.6429, 0.533, 0.8992], ["O", 0.8184, 0.9382, 0.8296], ["O", 0.0246, 0.2226, 0.9562], ["O", 0.8743, 0.9378, 0.7438], ["Sn", 0.776, 0.0418, 0.7825], ["N", 0.9876, 0.3833, 0.6998], ["O", 0.6173, 0.1488, 0.6003], ["N", 0.4584, 0.3513, 0.6303], ["Nb", 0.555, 0.0937, 0.9215], ["O", 0.2167, 0.474, 0.8878], ["O", 0.2841, 0.0189, 0.0172], ["O", 0.9573, 0.4073, 0.4476], ["O", 0.4178, 0.9124, 0.8082], ["O", 0.6483, 0.7439, 0.7968], ["O", 0.197, 0.2861, 0.4625], ["Sn", 0.7551, 0.0347, 0.5901], ["Sn", 0.4343, 0.7141, 0.5162], ["Nb", 0.174, 0.5486, 0.8405], ["O", 0.628, 0.9756, 0.7539], ["O", 0.3678, 0.1692, 0.7991], ["Sn", 0.0473, 0.3684, 0.4999], ["Nb", 0.131, 0.6658, 0.5006], ["N", 0.8753, 0.5942, 0.6351], ["Sn", 0.6341, 0.7905, 0.7354], ["N", 0.7142, 0.8589, 0.6139], ["O", 0.2889, 0.4347, 0.9659], ["N", 0.5401, 0.7418, 0.9517], ["N", 0.0287, 0.4792, 0.8137], ["O", 0.4187, 0.9793, 0.9434], ["Nb", 0.1398, 0.5202, 0.692], ["N", 0.522, 0.4394, 0.7828], ["O", 0.2691, 0.6226, 0.6883], ["N", 0.6257, 0.1078, 0.9809], ["O", 0.8124, 0.1836, 0.5535], ["O", 0.5256, 0.8965, 0.6929], ["Sn", 0.8384, 0.5226, 0.6941], ["Sn", 0.7009, 0.8153, 0.8531], ["Nb", 0.8665, 0.5272, 0.8105], ["O", 0.8931, 0.6922, 0.7857], ["O", 0.1569, 0.4136, 0.6457], ["O", 0.3943, 0.4121, 0.432], ["O", 0.0895, 0.6834, 0.8664], ["O", 0.304, 0.8438, 0.6461], ["N", 0.3067, 0.321, 0.7151], ["N", 0.7433, 0.589, 0.9505], ["N", 0.4717, 0.8358, 0.572], ["O", 0.2945, 0.8602, 0.7333], ["N", 0.9994, 0.7713, 0.9422], ["O", 0.4739, 0.5863, 0.5659], ["Nb", 0.1407, 0.8206, 0.8988], ["O", 0.7187, 0.1156, 0.9016], ["O", 0.9804, 0.7137, 0.5257], ["Sn", 0.3189, 0.2517, 0.651], ["O", 0.4767, 0.4636, 0.9011], ["O", 0.2519, 0.7506, 0.5408], ["N", 0.5356, 0.2248, 0.7429], ["O", 0.4582, 0.2392, 0.9554], ["O", 0.598, 0.5977, 0.4313], ["Nb", 0.955, 0.7865, 0.7435], ["O", 0.1796, 0.9055, 0.8508], ["Sn", 0.8142, 0.7629, 0.9311], ["O", 0.7934, 0.5814, 0.8593], ["Sn", 0.4779, 0.4044, 0.5698], ["N", 0.8106, 0.9545, 0.5343], ["O", 0.1139, 0.9281, 0.5979], ["O", 0.7198, 0.3655, 0.8999], ["Sn", 0.6768, 0.3429, 0.7573], ["N", 0.0593, 0.1935, 0.5262], ["O", 0.8188, 0.2019, 0.7542], ["Nb", 0.2083, 0.1784, 0.5593], ["O", 0.5151, 0.6921, 0.6481], ["N", 0.2974, 0.6546, 0.8097], ["O", 0.9023, 0.3534, 0.6177], ["O", 0.3114, 0.3114, 0.5561], ["O", 0.9251, 0.2294, 0.8634], ["N", 0.7862, 0.717, 0.7071], ["Sn", 0.4864, 0.0636, 0.8322], ["N", 0.1658, 0.1823, 0.6205], ["Sn", 0.8139, 0.7766, 0.5227], ["Sn", 0.9017, 0.0949, 0.5063], ["O", 0.0924, 0.8349, 0.7707], ["O", 0.1392, 0.6212, 0.988], ["O", 0.73, 0.6553, 0.5603], ["O", 0.7587, 0.7504, 0.4653], ["O", 0.2681, 0.7177, 0.462], ["N", 0.6728, 0.4136, 0.5913], ["O", 0.0534, 0.1455, 0.6903], ["O", 0.9891, 0.9929, 0.4605], ["O", 0.018, 0.6293, 0.7122], ["O", 0.3437, 0.8115, 0.9933], ["Sn", 0.3567, 0.3443, 0.882], ["N", 0.1556, 0.5103, 0.5149], ["O", 0.0518, 0.6358, 0.445], ["O", 0.7999, 0.4861, 0.7536], ["O", 0.2245, 0.2306, 0.9062], ["N", 0.5592, 0.9379, 0.8794], ["O", 0.9888, 0.8605, 0.674], ["Sn", 0.0083, 0.2405, 0.748], ["O", 0.2979, 0.0373, 0.5545], ["O", 0.7857, 0.9118, 0.9666], ["N", 0.2479, 0.4046, 0.7317], ["O", 0.2954, 0.7511, 0.9078], ["O", 0.7035, 0.3891, 0.6892], ["Nb", 0.4683, 0.7886, 0.9037], ["Sn", 0.4864, 0.6249, 0.7987], ["Nb", 0.3839, 0.7784, 0.6944], ["O", 0.7607, 0.3669, 0.8159], ["Sn", 0.7308, 0.3172, 0.5222], ["Nb", 0.3875, 0.3225, 0.7743], ["N", 0.4054, 0.9026, 0.4311]]}, "definitions": "The barrier for holes is the channel's valence edge less the insulator's, and that for electrons is the insulator's conduction edge less the channel's. By our own rule, the glass's valence edge passes over one filled level for every 20 anions, which in oxides usually puts it 0.2 to 0.7 eV under the highest, and with nitrogen can put it further. Its conduction edge passes over up to as many empty levels that are spread over fewer than ten atoms.", "notes_on_the_results": {"why_null": "Most of this design's stacks have no gap, so charge can cross their interfaces and pin the line-up. The mean barriers are left null, as are those of each stack with no gap."}, "run_times": ["r²SCAN and HSE06 on the channel's crystal in our DFT code (8 atoms): 26 s on 16 vCPUs (Intel Xeon).", "melt, quench and vibrations of the glass with PET-MAD, 6 runs (108 atoms): 4,852 to 5,040 s each on 4 vCPUs (AMD EPYC).", "r²SCAN relaxation of the glass in our DFT code, 5 runs (108 atoms): 619 to 843 s each on 16 vCPUs (AMD EPYC, Intel Xeon).", "levels of the glass in our DFT code, once with HSE06 and twice with dielectric-dependent PBE0, 5 runs (108 atoms): 309 to 1,122 s each on 16 vCPUs (AMD EPYC, Intel Xeon).", "r²SCAN relaxation of the glass in our DFT code, with no result: 568 s on 16 vCPUs (AMD EPYC).", "melt and quench of the insulator on the channel with PET-MAD, 10 runs (224 atoms): 521 to 1,847 s each on 16 vCPUs (AMD EPYC, Intel Xeon).", "r²SCAN relaxation of the stack in our DFT code, 10 runs (224 atoms): 160 to 383 s each on 16 vCPUs (AMD EPYC, Intel Xeon)."]}